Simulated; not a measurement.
{"material": "amorphous Hf₅₀Si₄₀Nb₁₀ oxide", "nominal_atomic_percent": {"Hf": 16.39, "Nb": 3.28, "O": 67.21, "Si": 13.11}, "how_its_cells_were_made": "The learned potential PET-MAD-S 1.6 cooled 6 melts of about 101 atoms (starting temperature 4000 to 4500 K) at 89 to 99 K/ps, with its pressure corrected to DFT's, to 45% of their starting temperature, and then to 300 K in a few ps. VASP, in r²SCAN+rVV10 without spin, then relaxed each glass's atoms and volume at 0 K. Springs kept the hot anions from pairing. So fast a quench leaves more disorder than a real glass has, and the composition may really crystallise or unmix.", "cell": "Number 2 of 6. One cell's values scatter about the glass's.", "atoms_in_the_cell": {"Hf": 17, "Nb": 2, "O": 67, "Si": 14}, "structure": {"method": "A learned potential's quench, last relaxed in r²SCAN+rVV10 by our DFT code.", "cubic_cell_side_angstrom": 11.121, "positions_angstrom": {"Hf": [[9.0, 4.5, 6.31], [0.27, 9.05, 6.54], [2.76, 3.04, 1.27], [1.43, 5.59, 7.35], [7.03, 9.67, 0.7], [6.84, 5.66, 4.26], [0.16, 0.85, 3.3], [4.55, 11.02, 2.0], [3.39, 6.27, 4.04], [2.28, 3.05, 9.14], [7.72, 1.92, 0.99], [3.52, 0.22, 7.87], [1.44, 0.3, 0.39], [3.49, 7.9, 7.21], [1.86, 8.33, 1.41], [3.23, 5.95, 10.41], [9.7, 7.17, 3.55]], "Nb": [[7.24, 4.41, 9.6], [9.89, 9.98, 0.14]], "O": [[7.31, 3.68, 5.0], [6.07, 9.48, 2.58], [10.38, 0.23, 7.15], [10.6, 8.09, 4.97], [6.7, 5.48, 2.29], [5.07, 9.87, 11.11], [10.51, 2.72, 3.15], [9.36, 3.16, 0.82], [8.98, 5.56, 4.47], [0.94, 1.83, 8.29], [7.49, 7.7, 8.29], [3.38, 6.42, 8.51], [0.63, 1.9, 5.4], [5.25, 11.02, 7.02], [7.7, 10.23, 7.37], [6.04, 5.47, 8.56], [0.85, 4.11, 1.44], [1.65, 2.12, 10.81], [3.91, 10.63, 3.85], [9.0, 9.01, 1.42], [5.32, 7.3, 4.04], [8.58, 0.27, 0.27], [2.16, 3.65, 6.98], [9.84, 0.42, 4.67], [2.9, 1.1, 6.24], [1.7, 1.46, 2.14], [1.95, 6.29, 0.94], [3.79, 4.26, 2.59], [2.73, 9.19, 5.81], [3.38, 3.98, 10.7], [9.4, 2.58, 6.34], [6.76, 7.75, 0.77], [7.37, 5.92, 6.34], [5.33, 7.43, 6.81], [4.13, 1.66, 1.34], [4.05, 9.25, 8.64], [1.49, 4.98, 9.25], [10.78, 0.06, 1.52], [10.23, 5.35, 2.26], [1.44, 10.4, 7.8], [6.82, 2.85, 10.52], [8.55, 4.29, 8.36], [7.68, 5.55, 10.98], [7.74, 7.7, 3.78], [10.99, 0.05, 9.88], [10.77, 5.25, 6.67], [3.11, 8.12, 10.84], [5.32, 2.3, 3.97], [0.56, 9.25, 0.22], [1.6, 5.65, 3.47], [2.84, 3.07, 4.57], [5.04, 5.92, 0.16], [1.27, 7.64, 7.44], [2.74, 10.17, 1.43], [4.89, 4.85, 4.7], [2.84, 6.33, 5.87], [2.83, 10.81, 10.06], [9.87, 8.79, 7.75], [6.46, 9.53, 5.17], [0.23, 7.4, 2.25], [8.46, 9.42, 9.89], [7.08, 0.98, 5.42], [6.41, 0.41, 1.33], [7.7, 2.09, 2.96], [1.21, 10.33, 4.06], [2.78, 8.23, 3.34], [3.83, 1.93, 8.71]], "Si": [[6.53, 6.65, 7.52], [3.77, 9.49, 10.23], [4.27, 3.52, 3.97], [6.93, 2.22, 4.37], [6.61, 10.75, 6.24], [10.39, 3.7, 1.91], [10.25, 1.32, 5.92], [0.36, 0.36, 8.37], [2.12, 2.43, 5.88], [6.48, 6.19, 0.83], [8.37, 9.06, 8.27], [6.35, 8.58, 3.89], [2.69, 9.68, 4.26], [0.79, 5.74, 2.07]]}}, "density": {"method": "The volume that VASP's r²SCAN+rVV10 gave after the learned potential's quench.", "known_error": "It was 4% from the measured density (root mean square) in 45 oxide glasses and dense films.", "g_per_cm3": 5.66}, "thermal_conductivity": {"method": "Calculated by the harmonic theory of Allen and Feldman, in r²SCAN+rVV10 without spin, by our plane-wave PAW DFT code. That relaxed the cell's atoms again at its volume, to 0.003 eV/Å, and found its force constants by perturbation theory, at 500 eV and Γ. They were interpolated to 4×4×4 wavevectors, with the long-ranged forces of the Born charges. A mode's diffusivity sums its couplings to the others by the heat flux, and we gave that sum's delta function a Gaussian's standard deviation of 1.3 meV, which is four spacings of the lower half of the modes. The modes have Bose–Einstein statistics, and the structure is frozen at every temperature. Anharmonicity, the long free paths of sound waves, any electrons' heat and a film's interfaces are left out.", "known_error": "It usually reads low, and it failed its check on films. For about 55 bulk oxide glasses at room temperature, it gave a median 0.8 of the measured value, and 0.65 to 1.1 for eight in ten. About a quarter of those were measured as diffusivities, which we multiplied by our own heat capacities. For 19 oxide and nitride films the median was 0.8 too, but that range was 0.5 to 1.6, and it predicted the changes between one laboratory's films no better than assuming none. In–Zn and In–Ga–Zn oxides read 0.45 to 0.75, and no oxide of Hf or Zr could be checked. Other temperatures are nearly unchecked, and the cold values can be much lower still, as Si₃N₄'s was at 100 K.", "at_300_k_w_per_m_k": 0.65, "along_x_y_and_z_at_300_k_w_per_m_k": [0.664, 0.643, 0.642], "by_temperature_w_per_m_k": {"100 K": 0.35, "150 K": 0.463, "200 K": 0.543, "250 K": 0.603, "300 K": 0.65, "400 K": 0.713, "500 K": 0.753, "600 K": 0.779}}, "dielectric_response": {"method": "Perturbation theory in r²SCAN+rVV10 by our DFT code, on a shifted 2×2×2 mesh, with the ions' part from the harmonic modes at Γ. One soft mode can dominate that part in a cell.", "known_error": "These weren't themselves checked against measurements. In 356 oxide cells both constants were a median 2% above those of a method in VASP, whose static constant erred by about 25% against measured oxides. That one was 1.6 to 1.8 times too high for five of nine films with much La or Zr, and only 0.4 to 0.6 of the four highest measured constants, those of Nb₂O₅, SrTa₂O₆, LaLuO₃ and a bismuth borate.", "electronic_dielectric_constant": 3.26, "static_dielectric_constant": 10.7, "mean_born_charges_e": {"Hf": 4.8, "Nb": 5.18, "O": -2.12, "Si": 3.59}}, "run_times": ["r²SCAN+rVV10 relaxation, perturbation theory with a field and Allen–Feldman sums in our DFT code (100 atoms): 677 s on 16 vCPUs (AMD EPYC)."]}